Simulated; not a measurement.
{"material": "amorphous Sc₀.₆Y₀.₄O₁.₅ on 4H-SiC", "family": "amorphous insulators on GaN and silicon carbide", "design": {"channel": "4H-SiC", "host": "Sc", "guest": "Y", "share": 0.4, "nitrogen": 0}, "what": "one cell of amorphous Sc₀.₆Y₀.₄O₁.₅", "formula": "Sc24Y16O60", "method": "Quenched from the melt with the learned potential PET-MAD, which also gave the vibrations, and relaxed with its cell in r²SCAN (our DFT code). The gap with vibrations is from one snapshot, so its difference from the gap at rest is noisy. A gap is at Γ. It passes over one filled level for every 20 anions, and up to as many empty ones that are spread over fewer than ten atoms. The optical permittivity is from r²SCAN in VASP.", "check_against_measurements": {"summary": "Barriers for holes were compared with 18 photoemission values from three groups, mostly of simple oxides on GaN. A change of insulator within one group's values was 0.63 eV off, against 1.03 eV for predicting no change, but among the metal oxides alone it was hardly better than predicting no change. Barriers for electrons failed the same check (1.6 eV off, no better than no change), and oxynitrides, the interface's own dipole and the other properties are unchecked.", "properties": {"barrier for holes": {"bar": "missed, with an error in a change of 0.63 eV, where 0.5 was allowed and predicting no change gives 1.03", "least_change_taken_as_resolved": "0.65 eV"}}, "failed": {"barrier for electrons": "an error in a change of 1.63 eV, against a bar of 0.50 and 1.60 for predicting no change"}}, "known_limit": "Against 12 measured cases on GaN and SiC, ten of this method's conduction edges were within about 0.8 eV, as often high as low. MgO's was about 3 eV too low, and that of an oxide of Al and Ti 1.5 eV too high. So a change in the barrier for electrons between insulators was no better than predicting none.", "caveats": ["By our own rule, a cell is partly crystallised if its cations' strongest Bragg peak is over half a perfect crystal's. Glassy ones have 0.15 to 0.4 of it, and some lie between.", "The hybrid's gaps of these glasses can miss those of real films by about 2 eV either way. Silica's is 9.9 eV against a measured 8.9 (Afanas'ev and Stesmans, 2000), and MgO's barriers on GaN are 2.3 eV for holes and 0.1 for electrons, against a measured 1.2 and 2.8 (Supardan and colleagues, 2019)."], "quench_ps": 13.8, "partly_crystallised": false, "density_g_cm3": 4.276, "optical_permittivity_zz": 4.007, "gap_ev": {"r2scan": 4.172, "hse06": 5.258, "dielectric_dependent_pbe0": 6.002, "dielectric_dependent_pbe0_with_vibrations": 5.793}, "cations": {"Sc": {"anions_around": 5.833, "median_bond_angstrom": 2.099}, "Y": {"anions_around": 6.375, "median_bond_angstrom": 2.294}}, "largest_force_left_ev_angstrom": 0.025, "structure_from_learned_potential": {"lattice_angstrom": [[11.063, 0.0, 0.0], [0.0, 11.063, 0.0], [0.0, 0.0, 11.063]], "sites_fractional": [["Sc", 0.5331, 0.4845, 0.712], ["Sc", 0.2999, 0.864, 0.309], ["Sc", 0.6527, 0.0493, 0.0362], ["Y", 0.846, 0.4501, 0.7874], ["Y", 0.0306, 0.706, 0.6229], ["O", 0.6811, 0.092, 0.6136], ["O", 0.1277, 0.5509, 0.4848], ["Sc", 0.2141, 0.1821, 0.4476], ["O", 0.1291, 0.7956, 0.4782], ["O", 0.1758, 0.6632, 0.0018], ["O", 0.1552, 0.2717, 0.618], ["O", 0.0296, 0.9382, 0.0162], ["O", 0.9009, 0.8505, 0.5438], ["Sc", 0.0611, 0.6288, 0.3248], ["O", 0.937, 0.4614, 0.9635], ["O", 0.7369, 0.3226, 0.8911], ["O", 0.8281, 0.0988, 0.9765], ["O", 0.4518, 0.6147, 0.8162], ["Y", 0.7992, 0.2195, 0.503], ["O", 0.6467, 0.4731, 0.3433], ["Y", 0.7568, 0.5368, 0.5049], ["O", 0.8046, 0.7345, 0.9523], ["Sc", 0.3946, 0.9086, 0.0508], ["O", 0.4826, 0.337, 0.1966], ["Sc", 0.1153, 0.4915, 0.9979], ["O", 0.7358, 0.9605, 0.1809], ["Y", 0.8178, 0.605, 0.1033], ["Sc", 0.0357, 0.1479, 0.6919], ["O", 0.449, 0.7924, 0.1998], ["O", 0.4697, 0.9963, 0.3605], ["O", 0.4635, 0.3563, 0.829], ["O", 0.8618, 0.0012, 0.7591], ["O", 0.6575, 0.3776, 0.5873], ["Y", 0.5587, 0.3557, 0.9957], ["O", 0.8907, 0.3885, 0.439], ["Y", 0.5024, 0.3821, 0.4561], ["Sc", 0.2806, 0.6618, 0.8388], ["Y", 0.196, 0.1612, 0.0499], ["O", 0.6937, 0.7186, 0.2455], ["O", 0.4998, 0.0381, 0.1381], ["Sc", 0.7584, 0.155, 0.7999], ["O", 0.0108, 0.2239, 0.1203], ["O", 0.1432, 0.9905, 0.6615], ["O", 0.9633, 0.9278, 0.3078], ["O", 0.9357, 0.5289, 0.635], ["Sc", 0.8525, 0.2899, 0.0292], ["Sc", 0.5396, 0.7879, 0.5532], ["Sc", 0.5898, 0.8942, 0.2634], ["O", 0.5655, 0.8859, 0.9642], ["O", 0.2408, 0.3554, 0.0326], ["Sc", 0.0438, 0.4042, 0.5385], ["O", 0.3815, 0.7813, 0.4604], ["O", 0.3817, 0.5131, 0.3456], ["Sc", 0.8346, 0.7996, 0.3422], ["O", 0.4329, 0.9615, 0.6169], ["O", 0.6285, 0.8354, 0.7132], ["O", 0.2182, 0.0017, 0.4231], ["O", 0.3784, 0.4383, 0.6126], ["O", 0.6937, 0.5645, 0.7603], ["Y", 0.9097, 0.0503, 0.1688], ["Sc", 0.5206, 0.0831, 0.5066], ["Y", 0.6188, 0.7046, 0.883], ["O", 0.2416, 0.7204, 0.6706], ["O", 0.9575, 0.7144, 0.1881], ["O", 0.2759, 0.1919, 0.2407], ["O", 0.6775, 0.2297, 0.0997], ["Sc", 0.7625, 0.9265, 0.6246], ["Y", 0.2661, 0.3924, 0.2336], ["Sc", 0.1118, 0.7912, 0.1136], ["Y", 0.4818, 0.9785, 0.8077], ["O", 0.3909, 0.2107, 0.4684], ["O", 0.1844, 0.4951, 0.8236], ["O", 0.887, 0.2627, 0.6988], ["O", 0.0271, 0.8007, 0.8035], ["O", 0.8955, 0.6491, 0.4124], ["O", 0.3336, 0.0579, 0.9376], ["O", 0.0856, 0.4849, 0.2019], ["O", 0.5991, 0.116, 0.8711], ["O", 0.126, 0.323, 0.3781], ["Sc", 0.9725, 0.336, 0.272], ["Sc", 0.6939, 0.3132, 0.2559], ["Sc", 0.0352, 0.9554, 0.467], ["Y", 0.5342, 0.6, 0.231], ["O", 0.5521, 0.6097, 0.5449], ["O", 0.9798, 0.1228, 0.5142], ["O", 0.2393, 0.9312, 0.144], ["O", 0.6099, 0.2106, 0.3883], ["O", 0.8432, 0.2002, 0.2987], ["O", 0.8299, 0.4095, 0.1714], ["Sc", 0.9001, 0.8778, 0.8974], ["Sc", 0.2649, 0.8835, 0.5734], ["O", 0.3297, 0.8371, 0.8823], ["Sc", 0.4517, 0.1601, 0.2613], ["Y", 0.1669, 0.9504, 0.8532], ["Y", 0.3139, 0.601, 0.5154], ["Y", 0.2752, 0.3342, 0.7754], ["O", 0.6124, 0.5501, 0.0512], ["O", 0.669, 0.8665, 0.4501], ["O", 0.1277, 0.163, 0.8531], ["O", 0.1983, 0.7228, 0.2597]]}, "structure_after_r2scan": {"lattice_angstrom": [[10.962, 0.043, 0.16], [0.043, 10.956, -0.097], [0.16, -0.097, 11.196]], "sites_fractional": [["Sc", 0.5317, 0.4815, 0.7137], ["Sc", 0.2997, 0.8595, 0.3067], ["Sc", 0.6535, 0.046, 0.0354], ["Y", 0.8526, 0.4548, 0.7925], ["Y", 0.0298, 0.711, 0.6208], ["O", 0.6777, 0.0938, 0.616], ["O", 0.1278, 0.5525, 0.4848], ["Sc", 0.206, 0.1822, 0.451], ["O", 0.1327, 0.7943, 0.4733], ["O", 0.1734, 0.6663, 0.0018], ["O", 0.155, 0.2758, 0.6189], ["O", 0.032, 0.9397, 0.0151], ["O", 0.9027, 0.8545, 0.5408], ["Sc", 0.0627, 0.63, 0.3273], ["O", 0.9381, 0.4634, 0.9687], ["O", 0.7414, 0.3247, 0.8933], ["O", 0.8301, 0.0882, 0.971], ["O", 0.4505, 0.6144, 0.8206], ["Y", 0.7975, 0.2216, 0.5031], ["O", 0.6461, 0.4724, 0.3465], ["Y", 0.7551, 0.537, 0.5099], ["O", 0.8049, 0.7372, 0.9525], ["Sc", 0.3937, 0.9072, 0.0496], ["O", 0.4865, 0.3333, 0.199], ["Sc", 0.1179, 0.492, 0.0039], ["O", 0.7354, 0.957, 0.1776], ["Y", 0.8169, 0.6056, 0.1014], ["Sc", 0.0354, 0.1489, 0.6915], ["O", 0.4493, 0.7886, 0.1935], ["O", 0.4703, 0.9932, 0.3593], ["O", 0.4644, 0.3525, 0.8276], ["O", 0.8638, 0.0064, 0.7531], ["O", 0.6554, 0.374, 0.5848], ["Y", 0.5579, 0.3452, 0.9927], ["O", 0.8898, 0.3902, 0.4409], ["Y", 0.5011, 0.38, 0.4588], ["Sc", 0.277, 0.6631, 0.838], ["Y", 0.1985, 0.1599, 0.0515], ["O", 0.6914, 0.7158, 0.2474], ["O", 0.498, 0.0369, 0.1376], ["Sc", 0.7571, 0.1582, 0.7989], ["O", 0.0097, 0.2238, 0.1187], ["O", 0.1432, 0.9928, 0.6588], ["O", 0.9643, 0.929, 0.3045], ["O", 0.9346, 0.5331, 0.6357], ["Sc", 0.8564, 0.2911, 0.0295], ["Sc", 0.5391, 0.7887, 0.5546], ["Sc", 0.5894, 0.8882, 0.2603], ["O", 0.5673, 0.8881, 0.9597], ["O", 0.2461, 0.3558, 0.0357], ["Sc", 0.0423, 0.4051, 0.5387], ["O", 0.3858, 0.7789, 0.4558], ["O", 0.3808, 0.51, 0.349], ["Sc", 0.8338, 0.7985, 0.3413], ["O", 0.4335, 0.96, 0.6178], ["O", 0.6295, 0.8335, 0.7133], ["O", 0.2203, 0.0005, 0.4211], ["O", 0.3766, 0.4371, 0.617], ["O", 0.6949, 0.5616, 0.7573], ["Y", 0.9075, 0.0504, 0.1688], ["Sc", 0.5205, 0.081, 0.5033], ["Y", 0.6197, 0.7021, 0.8831], ["O", 0.2415, 0.7257, 0.6705], ["O", 0.9547, 0.7137, 0.1917], ["O", 0.2732, 0.1908, 0.2387], ["O", 0.6856, 0.2263, 0.0991], ["Sc", 0.7616, 0.928, 0.6254], ["Y", 0.2667, 0.3915, 0.2357], ["Sc", 0.1083, 0.795, 0.116], ["Y", 0.4845, 0.9807, 0.8075], ["O", 0.387, 0.2076, 0.4654], ["O", 0.1822, 0.4947, 0.8281], ["O", 0.8858, 0.2672, 0.6967], ["O", 0.0242, 0.8083, 0.8], ["O", 0.8938, 0.6505, 0.4154], ["O", 0.3358, 0.0598, 0.937], ["O", 0.086, 0.4842, 0.2035], ["O", 0.597, 0.1228, 0.8782], ["O", 0.1241, 0.3246, 0.3781], ["Sc", 0.971, 0.3375, 0.2733], ["Sc", 0.6918, 0.3114, 0.2556], ["Sc", 0.036, 0.9559, 0.4613], ["Y", 0.5331, 0.5927, 0.2313], ["O", 0.5486, 0.608, 0.5504], ["O", 0.9914, 0.1297, 0.5099], ["O", 0.2389, 0.9337, 0.147], ["O", 0.6109, 0.2073, 0.3897], ["O", 0.8436, 0.1992, 0.3016], ["O", 0.8304, 0.4091, 0.1737], ["Sc", 0.8965, 0.8879, 0.8991], ["Sc", 0.2662, 0.8864, 0.5687], ["O", 0.3298, 0.8385, 0.883], ["Sc", 0.4477, 0.1564, 0.2647], ["Y", 0.1666, 0.9517, 0.8491], ["Y", 0.315, 0.6007, 0.5187], ["Y", 0.2743, 0.3319, 0.7756], ["O", 0.6142, 0.5444, 0.0503], ["O", 0.6689, 0.8678, 0.4513], ["O", 0.1283, 0.1653, 0.8502], ["O", 0.1983, 0.721, 0.2533]]}, "run_times": ["r²SCAN and HSE06 on the channel's crystal in our DFT code (8 atoms): 8 s on 16 vCPUs (Intel Xeon).", "melt, quench and vibrations of the glass with PET-MAD, 6 runs (100 atoms): 2,386 to 2,491 s each on 4 vCPUs (AMD EPYC).", "r²SCAN relaxation of the glass in our DFT code, 6 runs (100 atoms): 140 to 402 s each on 16 vCPUs (AMD EPYC, Intel Xeon).", "levels of the glass in our DFT code, once with HSE06 and twice with dielectric-dependent PBE0, 6 runs (100 atoms): 221 to 456 s each on 16 vCPUs (AMD EPYC, Intel Xeon).", "melt and quench of the insulator on the channel with PET-MAD, 10 runs (280 atoms): 610 to 1,450 s each on 16 vCPUs (AMD EPYC, Intel Xeon).", "r²SCAN relaxation of the stack in our DFT code, 10 runs (376 atoms): 204 to 791 s each on 16 vCPUs (AMD EPYC, Intel Xeon)."]}